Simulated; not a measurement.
{"formula": "Rb3Nb(O2)4", "space_group": "I-42m", "property": "elastic stiffness", "method": {"name": "r²SCAN, from the stresses under strains of about 1% with the atoms relaxed, at 0 K", "program": "dft", "known_error": "In our tests of r²SCAN on semiconductors and insulators without moments, the bulk modulus was typically 6% from the measured one (167 crystals), and the shear modulus 4%, mostly too high (57)."}, "notes": ["The constants are the independent ones, in Voigt's notation, with x along a and y in the plane of a and b.", "The first three moduli are a polycrystal's, as Hill's means of Reuss's and Voigt's bounds, and they give the sound speeds and the Debye temperature. The hydrostatic bulk modulus is a single crystal's, in the limit of zero pressure. The minimum conductivity is Cahill's estimate of what vibrations alone would carry in the same solid fully disordered, at high temperature, and isn't the crystal's.", "An elastically stable crystal can still have unstable vibrations.", "The remaining notes are on the crystal's structure and ground state.", "In a wide-gap oxide of Ti, V, Nb, Ta, Mo or W, the gap in r²SCAN is typically 0 to 15% below the measured edge of absorption, by our tests."], "values": {"bulk_modulus_GPa": 34.2, "shear_modulus_GPa": 15.7, "young_modulus_GPa": 40.8, "poisson_ratio": 0.3, "elastically_stable": true, "elastic_constants_GPa": {"C11": 77.1, "C12": 25.3, "C13": 15.9, "C33": 49.3, "C44": 10.9, "C66": 13.3}, "density_g_per_cm3": 3.95, "hydrostatic_bulk_modulus_GPa": 33.0, "bulk_modulus_bounds_GPa": [33.0, 35.3], "shear_modulus_bounds_GPa": [14.5, 16.8], "universal_anisotropy_index": 0.84, "bulk_over_shear_modulus": 2.18, "young_moduli_along_x_y_z_GPa": [66.3, 66.3, 44.4], "linear_compressibilities_along_x_y_z_per_TPa": [7.35, 7.35, 15.5], "longitudinal_sound_speed_km_per_s": 3.73, "transverse_sound_speed_km_per_s": 1.99, "mean_sound_speed_km_per_s": 2.22, "debye_temperature_K": 259, "minimum_lattice_thermal_conductivity_W_per_m_K": 0.66}, "structure": {"cell": {"a": 7.1, "c": 7.961}, "sites": [["Rb", "2a", 0, 0, 0], ["Rb", "4d", 0, 0.5, 0.25], ["Nb", "2b", 0, 0, 0.5], ["O", "8i", 0.1353, 0.1353, 0.3149], ["O", "8i", 0.2045, 0.2045, 0.4795]], "relaxed_in": "r²SCAN", "starting_structure": "a calculated one from the Materials Project"}, "ground_state": {"method": "r²SCAN", "program": "dft", "energy_above_hull_meV_per_atom": 79, "magnetic_order": "none"}, "run_times": {"this_property": ["r²SCAN relaxation in a fixed cell for the elastic constants, 5 runs (12 atoms, 5×5×5 k-mesh): from 16 s (2 steps) to 85 s (5 steps) on 4 vCPUs (Intel Xeon), summing to 3.4 min."]}}